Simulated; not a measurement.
{"formula": "Rb4AgBr3", "space_group": "Cmmm", "property": "spin–orbit splittings at the band edges", "method": {"name": "r²SCAN with spin–orbit coupling", "program": "dft", "known_error": "In our tests on 11 semiconductors with no atom heavier than tellurium, r²SCAN's split-off energies were typically 5% under the measured ones (in Carrier and Wei, arXiv:cond-mat/0403409), while its gaps are usually too narrow, and its spin splittings have had only one test against measurement (Sakano et al., arXiv:1205.3005)."}, "notes": ["The bands, and so the gap, were made self-consistent with spin–orbit coupling, with no atom moved.", "The crystal has an inversion, which with time reversal keeps every level twofold, so no band's spins are split.", "Coordinates of k are in the reciprocal axes of the conventional cell.", "The remaining notes are on the crystal's structure and ground state.", "r²SCAN+rVV10 puts Cu's and Ag's filled d levels too high, so such a compound's gap is typically 1 to 2 eV too narrow, and can close."], "structure": {"cell": {"a": 9.828, "b": 13.825, "c": 4.863}, "sites": [["Rb", "4g", 0.2424, 0, 0], ["Rb", "4j", 0, 0.2469, 0.5], ["Ag", "2c", 0.5, 0, 0.5], ["Br", "2d", 0, 0, 0.5], ["Br", "4e", 0.25, 0.25, 0]], "relaxed_in": "r²SCAN+rVV10", "starting_structure": "a calculated one from the Alexandria database"}, "values": {"r²SCAN_gap_without_the_coupling_eV": 2.36, "r²SCAN_gap_with_the_coupling_eV": 2.35, "valence_top_at": "zone-boundary point k = (0, 0, 0.5)", "conduction_bottom_at": "zone-boundary point k = (0, 0, 0.5)", "valence_spin_splitting_meV": 0, "valence_spin_splitting_coefficient_α_eV_Å": 0, "conduction_spin_splitting_meV": 0, "conduction_spin_splitting_coefficient_α_eV_Å": 0}, "ground_state": {"method": "r²SCAN+rVV10", "program": "dft", "energy_above_hull_meV_per_atom": 83, "magnetic_order": "none"}, "notes_on_the_results": {"notes": ["Without the coupling, neither edge is a threefold level that lies clear of the other bands, so no split-off energy is given."]}, "run_times": {"this_property": ["r²SCAN single point, 2 runs (8 atoms): 11 s (32 k-points) and 12 s (120 k-points) on 4 vCPUs (Intel Xeon).", "r²SCAN single point with band energies, 2 runs (8 atoms, 32 k-points): 11 s (bands at 25 k-points) and 21 s (bands at 46 k-points) on 4 vCPUs (Intel Xeon).", "r²SCAN+SOC single point with band energies (8 atoms, 32 k-points, with a search for the band edges over many further k-points): 11 s on 16 vCPUs (Intel Xeon).", "Together these used 6.6 vCPU-minutes."]}}